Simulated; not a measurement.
{"formula": "PbS", "space_group": "Fm-3m", "property": "relaxed structure and ground state", "method": {"name": "PBEsol", "program": "VASP 6.6.1", "in_general": "The crystal is relaxed with density functional theory in VASP, a plane-wave PAW code, using PBEsol, a GGA functional, with spin. DFT starts from a learned potential's guess (PET-MAD or PET-OMat) where that lies near the starting structure, and from the starting structure too where the guess goes far. A few collinear magnetic orders are tried wherever a moment survives, and the relaxation keeps the starting symmetry unless such an order lowers it. All this is at 0 K, for perfectly ordered crystals, without zero-point energy, spin–orbit coupling, a Hubbard U or long-range dispersion forces. VASP gives the energies, forces and stresses, and our own optimiser moves the atoms and the cell, with the stress corrected for the finite cutoff.", "caveats": ["Spin–orbit coupling, which is left out, may narrow or close this gap. In our tests on 186 insulators with lead, pooled over methods from PBE and r²SCAN to hybrids and G₀W₀, it took 0.3 eV off the gap in the median, and up to 1.4."]}, "values": {"volume_Å3_per_atom": 25.63, "density_g_per_cm3": 7.75, "formation_energy_eV_per_atom": -0.541, "band_gap_eV": 0.19, "least_direct_gap_eV": 0.19, "magnetic_order": "none"}, "structure": {"cell": {"a": 5.897}, "sites": [["Pb", "4a", 0, 0, 0], ["S", "4b", 0.5, 0.5, 0.5]], "relaxed_in": "PBEsol", "starting_structure": "a measured one from the Crystallography Open Database", "before_relaxation": {"space_group": "Fm-3m", "cell": {"a": 5.93}, "sites": [["Pb", "4a", 0, 0, 0], ["S", "4b", 0.5, 0.5, 0.5]]}}, "measured": ["Measured at 250 K: a = 5.930 Å (Noda et al., Acta Crystallographica C, 1987; COD 9013402). The relaxed volume is 1.7% smaller."], "notes_on_the_results": {"notes": ["Relaxed PbS: space group Fm-3m, 2 atoms in the primitive cell, 25.63 Å³ per atom, 7.75 g/cm³", "Neighbours: Pb has 6 S at 2.95 Å [PbS₆ octahedron]. S has 6 Pb at 2.95 Å.", "Formation energy: −0.541 eV per atom, from fcc Pb (space group Fm-3m) and orthorhombic S₈ (space group Fddd).", "Magnetism: no moments survive from a start with parallel spins.", "Band gap (PBEsol): 0.19 eV, direct, at L. Spin–orbit coupling, which is left out, may narrow or close this gap. In our tests on 186 insulators with lead, pooled over methods from PBE and r²SCAN to hybrids and G₀W₀, it took 0.3 eV off the gap in the median, and up to 1.4."]}, "run_times": {"this_calculation": ["VASP, PBEsol single point, 2 runs (2 atoms): 7 s (7×7×7 k-mesh) and 12 s (5×5×5 k-mesh, spin-polarised, light settings) on 16 vCPUs.", "The learned potential PET-OMat, finite-difference Hessian to precondition DFT's relaxation (2 atoms): 9 s on 4 vCPUs (AMD EPYC).", "VASP, PBEsol relaxation (2 atoms, 5×5×5 k-mesh, 4 steps): 24 s on 16 vCPUs (AMD EPYC).", "VASP, PBEsol single point with band energies (2 atoms, 7×7×7 k-mesh, bands at 112 k-points): 23 s on 16 vCPUs (AMD EPYC).", "Together these used 18 vCPU-minutes."]}}